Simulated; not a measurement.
{"material": "amorphous Ge₃₀Te₃₈Se₃₂", "family": "selector and phase-change alloys", "design": {"base": "Se", "second": "Te", "second_percent": 38, "third": "Ge", "third_percent": 30, "fourth": null, "fourth_percent": 0}, "nominal_atomic_percent": {"Ge": 30.0, "Se": 32.0, "Te": 38.0}, "method": "A learned potential (a NEP) cooled 6 melts of about 100 atoms (starting temperature 1200 K) at 0.7 K/ps, under 0.3 GPa, and another, PET-MAD, annealed them. r²SCAN+rVV10 then relaxed each glass's atoms and volume at 0 K. The melts were cooled under a load, which was chosen to bring six trial glasses near their measured densities. So fast a quench leaves more disorder than a real glass has, and the composition may really crystallise or unmix. VASP then calculated the cells in r²SCAN+rVV10 at one k-point, without spin. A learned potential proposes how the ions follow a strain or a field, and directions in which it slides are pinned. That can leave one cell's modulus a fifth too high. The moduli are Voigt's averages, an upper bound. Neighbours are counted within 0.4 Å of the sum of their covalent radii but not across four-membered rings, and their means are over the atoms. The mean bond length averages each kind of bond's median. The formation energy is from the elements' crystals and molecules, with no correction. The electrons' responses are plain r²SCAN's. The spectrum is of independent electrons on a finer mesh, with the empty bands raised by HSE06's shift. Tauc's line is fitted where α is 100,000 to 400,000 per cm. The index is at 1550 nm, from that spectrum alone. The index leaves out the defects' absorption, below the Tauc gap or under 0.25 eV in r²SCAN. A nearly gapless cell's index can be a fifth from the others'.", "check_against_measurements": {"summary": "Against measurements on chalcogenide films and glasses, this method's mean error, and its root-mean-square error in a change, were: density 3% low and 4% (32 cases, and 1 with no value); Young's modulus 14% low and 20% (32 cases); index 7% high and 11% (18 cases); dielectric constant κ 4% high and 24% (8 cases, and 2 with no value); Tauc gap 22% low and 29% (27 cases). Over amorphous materials of all sorts, they were 1% high and 2% for 50 bond lengths, and 1% high and 13% for 53 coordination numbers. Between like materials the Tauc gap did no better than predicting no change. There were too few cases to judge dielectric constant κ. No formation energy or thermal conductivity was compared.", "properties": {"density": {"bar": "met", "least_change_taken_as_resolved": "10%"}, "Young's modulus": {"bar": "missed, with an error in a change of 20%, against a bar of 13% and 44% for predicting no change", "least_change_taken_as_resolved": "22%"}, "refractive index": {"bar": "missed, with an error in a change of 11%, against a bar of 3.5% and 22% for predicting no change", "least_change_taken_as_resolved": "13%"}, "mean bond length": {"bar": "missed, with an error in a change of 2.7% among films, against a bar of 2% and 22% for predicting no change", "least_change_taken_as_resolved": "4%"}, "mean coordination number": {"bar": "missed, with an error in a change of 13% (15% among films), against a bar of 10% and 69% for predicting no change", "least_change_taken_as_resolved": "17%"}}, "failed": {"Tauc gap, between like materials": "an error in a change of 29%, against a bar of 9% and 24% for predicting no change"}}, "remarks": ["Tauc's line is fitted to the cells' mean r²SCAN spectrum of independent electrons, raised by that much, where α is 100,000 to 400,000 cm⁻¹."], "density_g_per_cm3": {"mean": 4.88, "standard_error": 0.027, "cells": 6}, "youngs_modulus_gpa": {"mean": 18.458, "standard_error": 0.466, "cells": 6}, "refractive_index": {"mean": 3.227, "standard_error": 0.056, "cells": 4}, "static_dielectric_constant": {"mean": 14.631, "standard_error": 0.662, "cells": 4}, "tauc_gap_ev": {"mean": 0.966, "standard_error": 0.048, "cells": 4}, "mean_coordination": {"mean": 2.613, "standard_error": 0.012, "cells": 6}, "mean_bond_length_angstrom": {"mean": 2.53, "standard_error": 0.003, "cells": 6}, "formation_energy_ev_per_atom": {"mean": -0.061, "standard_error": 0.003, "cells": 6}, "neighbours": {"Ge": {"Ge": {"number": 0.133, "median_distance_angstrom": 2.501}, "Se": {"number": 2.078, "median_distance_angstrom": 2.393}, "Te": {"number": 1.6, "median_distance_angstrom": 2.627}}, "Se": {"Ge": {"number": 1.948, "median_distance_angstrom": 2.393}, "Te": {"number": 0.115, "median_distance_angstrom": 2.592}}, "Te": {"Ge": {"number": 1.263, "median_distance_angstrom": 2.627}, "Se": {"number": 0.096, "median_distance_angstrom": 2.592}, "Te": {"number": 0.772, "median_distance_angstrom": 2.783}}}, "spectrum": {"note": "Near and below the gap it includes the defect states that so fast a quench leaves.", "photon_energy_ev": [0.5, 1.0, 1.5, 2.0, 2.5, 3.0, 3.5, 4.0], "epsilon_2": [0.0, 0.255, 3.11, 6.611, 8.771, 9.366, 9.068, 8.852]}, "notes_on_the_results": {"remarks": ["HSE06's highest filled and lowest empty levels at Γ, which may be a defect's, lie 1.11, 0.98, 1.10, 1.25 eV apart in the cells. It puts the six levels on each side of the gap 0.43 eV further apart, on average, than r²SCAN does.", "The cells' own indices are 3.077, 3.349, 3.250, 3.227, and those cells' mean density is 4.843 g/cm³."]}, "run_times": ["melt and quench on a learned NEP in LAMMPS, and an anneal on PET-MAD-S 1.6, 6 runs (100 atoms): 815 to 905 s each on 4 vCPUs (AMD EPYC).", "r²SCAN+rVV10 relaxation in VASP, 6 runs (100 atoms): 777 to 1,235 s each on 16 vCPUs (AMD EPYC).", "r²SCAN response to a field in VASP, 4 runs (100 atoms): 1,631 to 3,390 s each on 16 vCPUs (AMD EPYC, Intel Xeon).", "r²SCAN+rVV10 force constants in VASP, 4 runs (100 atoms): 535 to 868 s each on 16 vCPUs (AMD EPYC, Intel Xeon).", "r²SCAN+rVV10 elastic constants in VASP, 6 runs (100 atoms): 760 to 1,572 s each on 16 vCPUs (AMD EPYC, Intel Xeon).", "HSE06 levels in VASP, 4 runs (100 atoms): 159 to 241 s each on 16 vCPUs (AMD EPYC, Intel Xeon).", "r²SCAN optical spectrum in VASP, 4 runs (100 atoms): 416 to 957 s each on 16 vCPUs (AMD EPYC)."]}